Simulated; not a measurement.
{"material": "amorphous Ge₁₃S₄₉Se₂₇Te₁₁", "family": "selector and phase-change alloys", "design": {"base": "S", "second": "Ge", "second_percent": 13, "third": "Se", "third_percent": 27, "fourth": "Te", "fourth_percent": 11}, "nominal_atomic_percent": {"Ge": 13.0, "S": 49.0, "Se": 27.0, "Te": 11.0}, "method": "One cell of this glass, which learned potentials quenched from the melt and DFT then relaxed. One cell's values scatter about the glass's. The melts were cooled under a load, which was chosen to bring six trial glasses near their measured densities. So fast a quench leaves more disorder than a real glass has, and the composition may really crystallise or unmix. VASP then calculated the cells in r²SCAN+rVV10 at one k-point, without spin. A cell counts as relaxed if no force is over 0.15 eV/Å. A learned potential proposes how the ions follow a strain or a field, and directions in which it slides are pinned. That can leave one cell's modulus a fifth too high. The moduli are Voigt's averages, an upper bound. Neighbours are counted within 0.4 Å of the sum of their covalent radii but not across four-membered rings, and their means are over the atoms. The mean bond length averages each kind of bond's median. The formation energy is from the elements' crystals and molecules, whose runs had their own cutoff and k-meshes, with no correction. The electrons' responses are plain r²SCAN's. The spectrum is of independent electrons on a finer mesh, with the empty bands raised by HSE06's shift. Tauc's line is fitted where α is 100,000 to 400,000 per cm. The index is at 1550 nm, from that spectrum alone. The index leaves out the defects' absorption, below the Tauc gap or under 0.25 eV in r²SCAN. A nearly gapless cell's index can be a fifth from the others'.", "check_against_measurements": {"summary": "Against measurements on chalcogenide films and glasses, this method's mean error, and its root-mean-square error in a change, were: density 3% low and 4% (32 cases, and 1 with no value); Young's modulus 14% low and 20% (32 cases); index 7% high and 11% (18 cases); dielectric constant κ 4% high and 24% (8 cases, and 2 with no value); Tauc gap 22% low and 29% (27 cases). Over amorphous materials of all sorts, they were 1% high and 2% for 50 bond lengths, and 1% high and 13% for 53 coordination numbers. Between like materials the Tauc gap did no better than predicting no change. There were too few cases to judge dielectric constant κ. No formation energy or thermal conductivity was compared.", "properties": {"density": {"bar": "met", "least_change_taken_as_resolved": "10%"}, "Young's modulus": {"bar": "missed, with an error in a change of 20%, against a bar of 13% and 44% for predicting no change", "least_change_taken_as_resolved": "22%"}, "refractive index": {"bar": "missed, with an error in a change of 11%, against a bar of 3.5% and 22% for predicting no change", "least_change_taken_as_resolved": "13%"}, "mean bond length": {"bar": "missed, with an error in a change of 2.7% among films, against a bar of 2% and 22% for predicting no change", "least_change_taken_as_resolved": "4%"}, "mean coordination number": {"bar": "missed, with an error in a change of 13% (15% among films), against a bar of 10% and 69% for predicting no change", "least_change_taken_as_resolved": "17%"}}, "failed": {"Tauc gap, between like materials": "an error in a change of 29%, against a bar of 9% and 24% for predicting no change"}}, "atoms_in_the_cell": {"Ge": 13, "S": 49, "Se": 27, "Te": 11}, "density_g_per_cm3": 3.38, "youngs_modulus_gpa": 14.46, "mean_coordination": 2.28, "mean_bond_length_angstrom": 2.299, "formation_energy_ev_per_atom": -0.019, "static_dielectric_constant": 8.866, "refractive_index": 2.505, "tauc_gap_ev": 1.413, "bulk_modulus_gpa": 11.15, "shear_modulus_gpa": 5.632, "electronic_dielectric_constant": 6.923, "hse06_gap_between_levels_at_gamma_ev": 0.482, "failures": [], "structure_from_the_learned_potential": {"cubic_cell_side_angstrom": 14.212, "positions_angstrom": {"Ge": [[6.459, 12.832, 13.188], [8.103, 14.199, 6.186], [11.936, 9.424, 10.406], [5.416, 13.019, 7.824], [9.807, 2.452, 7.909], [11.413, 9.356, 6.917], [4.274, 2.954, 1.337], [10.484, 11.963, 4.52], [5.778, 5.342, 2.915], [12.933, 4.843, 14.043], [10.156, 4.087, 10.275], [8.474, 13.223, 1.585], [7.747, 2.772, 1.069]], "S": [[12.22, 7.395, 9.677], [13.766, 13.353, 1.961], [4.187, 5.209, 1.355], [5.726, 8.24, 10.862], [5.691, 12.163, 5.748], [3.603, 0.036, 8.295], [13.874, 2.955, 2.464], [6.869, 10.689, 12.609], [6.43, 13.792, 4.745], [11.717, 10.118, 4.833], [12.687, 2.813, 0.839], [6.164, 7.397, 3.711], [9.65, 13.052, 13.934], [4.345, 9.001, 1.619], [11.125, 0.701, 8.417], [0.562, 0.729, 7.451], [9.336, 8.585, 7.169], [0.479, 12.158, 5.633], [10.298, 0.279, 10.31], [4.676, 13.781, 12.222], [9.186, 11.46, 2.775], [3.385, 11.166, 13.432], [2.492, 12.015, 5.95], [5.901, 2.329, 14.156], [1.666, 8.107, 11.306], [13.654, 10.488, 11.425], [5.991, 7.004, 5.703], [9.294, 3.188, 13.664], [13.943, 13.06, 7.349], [7.829, 4.672, 2.286], [1.651, 2.981, 13.138], [3.01, 9.805, 2.939], [6.219, 5.224, 9.414], [0.35, 8.451, 5.12], [0.669, 13.825, 12.161], [11.624, 13.901, 4.352], [12.938, 14.017, 12.735], [12.519, 3.628, 3.965], [9.66, 6.052, 11.219], [9.333, 7.234, 5.578], [4.94, 4.185, 4.624], [1.14, 5.291, 9.093], [11.92, 14.122, 2.343], [10.771, 4.47, 8.131], [2.138, 12.053, 0.541], [5.479, 11.192, 9.136], [13.872, 3.758, 5.474], [7.246, 14.21, 8.236], [6.312, 12.814, 1.202]], "Se": [[2.338, 1.786, 0.65], [11.384, 10.956, 8.679], [14.059, 7.426, 1.895], [12.101, 10.421, 0.495], [11.252, 6.38, 0.641], [0.744, 5.979, 0.294], [7.839, 5.822, 6.233], [13.3, 2.403, 7.166], [3.148, 9.96, 6.452], [2.906, 2.93, 6.808], [3.078, 11.998, 2.554], [13.636, 9.319, 13.287], [3.219, 8.967, 13.901], [13.435, 11.176, 2.26], [8.264, 0.072, 12.649], [8.713, 1.197, 2.562], [13.17, 4.718, 11.708], [5.838, 4.518, 11.485], [10.215, 9.431, 12.081], [9.327, 12.238, 6.521], [11.862, 2.802, 11.328], [11.669, 13.024, 11.179], [4.849, 2.25, 3.554], [8.294, 2.734, 9.717], [5.936, 0.991, 11.063], [8.975, 2.146, 5.741], [3.511, 11.168, 10.068]], "Te": [[4.674, 7.098, 8.975], [2.152, 9.318, 8.775], [1.117, 6.563, 3.972], [2.563, 5.382, 7.16], [1.604, 1.586, 11.131], [13.341, 7.663, 7.343], [9.148, 5.612, 13.551], [5.206, 6.83, 12.715], [2.542, 5.97, 11.067], [8.425, 10.78, 10.788], [4.457, 2.204, 8.918]]}}, "structure_relaxed_by_dft": {"cubic_cell_side_angstrom": 14.379, "positions_angstrom": {"Ge": [[6.541, 12.905, 13.479], [8.184, 0.141, 6.297], [12.002, 9.62, 10.595], [5.458, 13.283, 7.888], [9.969, 2.546, 8.098], [11.52, 9.608, 7.101], [4.451, 3.017, 1.333], [10.619, 12.255, 4.683], [5.997, 5.377, 2.908], [13.284, 4.873, 14.17], [10.258, 4.204, 10.449], [8.627, 13.353, 1.683], [7.906, 2.739, 1.08]], "S": [[12.305, 7.611, 9.81], [13.914, 13.431, 2.03], [4.452, 5.261, 1.282], [5.579, 8.275, 10.898], [5.808, 12.435, 5.816], [3.576, 0.058, 8.197], [14.068, 2.958, 2.423], [6.863, 10.785, 12.722], [6.544, 14.073, 4.82], [11.888, 10.44, 5.047], [13.042, 2.782, 0.707], [6.397, 7.466, 3.633], [9.751, 13.138, 14.147], [4.168, 8.856, 1.701], [11.307, 0.794, 8.598], [0.525, 0.732, 7.34], [9.451, 8.757, 7.282], [0.537, 12.299, 5.545], [10.395, 0.162, 10.395], [4.636, 13.838, 12.734], [9.368, 11.647, 2.936], [3.441, 10.954, 13.543], [2.539, 12.188, 5.861], [6.051, 2.286, 14.333], [1.6, 8.171, 11.393], [13.782, 10.641, 11.597], [6.157, 7.124, 5.625], [9.458, 3.149, 13.83], [14.134, 13.221, 7.232], [8.035, 4.592, 2.361], [1.979, 3.019, 13.136], [2.863, 9.798, 2.953], [6.252, 5.374, 9.277], [0.281, 8.644, 5.145], [0.382, 14.091, 12.916], [11.742, 14.19, 4.369], [12.761, 0.015, 13.046], [12.581, 3.574, 3.837], [9.667, 6.102, 11.472], [9.547, 7.36, 5.74], [5.072, 4.289, 4.619], [1.055, 5.543, 8.956], [12.077, 14.249, 2.347], [10.907, 4.595, 8.318], [2.195, 11.961, 0.42], [5.592, 11.408, 9.158], [13.784, 3.837, 5.431], [7.238, 0.174, 8.326], [6.467, 12.866, 1.348]], "Se": [[2.407, 2.025, 0.692], [11.387, 11.181, 8.89], [14.246, 7.473, 1.753], [12.257, 10.537, 0.528], [11.73, 6.436, 0.721], [0.961, 5.904, 0.382], [8.002, 5.966, 6.273], [13.372, 2.347, 7.056], [3.22, 10.155, 6.528], [3.119, 3.025, 7.042], [3.119, 11.95, 2.438], [13.759, 9.441, 13.433], [3.09, 8.805, 14.12], [13.601, 11.255, 2.306], [8.362, 14.352, 12.916], [8.876, 1.183, 2.597], [13.375, 4.838, 11.808], [5.745, 4.451, 11.185], [10.328, 9.594, 12.317], [9.454, 12.584, 6.681], [11.989, 2.959, 11.525], [11.87, 13.246, 11.327], [4.983, 2.336, 3.566], [8.429, 2.788, 9.902], [5.78, 0.615, 11.173], [9.112, 2.298, 5.913], [3.729, 11.302, 10.249]], "Te": [[4.591, 7.174, 8.882], [2.196, 9.666, 8.814], [0.899, 6.706, 4.012], [2.6, 5.431, 7.12], [1.662, 1.22, 11.509], [13.48, 7.965, 7.5], [9.481, 5.566, 13.827], [5.187, 6.722, 12.601], [2.39, 6.063, 11.019], [8.479, 10.833, 10.966], [4.286, 2.029, 9.485]]}}, "run_times": ["melt and quench on a learned NEP in LAMMPS, and an anneal on PET-MAD-S 1.6, 6 runs (100 atoms): 930 to 1,439 s each on 4 vCPUs (AMD EPYC).", "r²SCAN+rVV10 relaxation in VASP, 6 runs (100 atoms): 724 to 2,383 s each on 16 vCPUs (AMD EPYC, Intel Xeon).", "r²SCAN response to a field in VASP, 4 runs (100 atoms): 1,144 to 5,577 s each on 16 vCPUs (AMD EPYC, Intel Xeon).", "r²SCAN+rVV10 force constants in VASP, 4 runs (100 atoms): 406 to 695 s each on 16 vCPUs (AMD EPYC, Intel Xeon).", "r²SCAN+rVV10 elastic constants in VASP, 6 runs (100 atoms): 953 to 1,680 s each on 16 vCPUs (AMD EPYC, Intel Xeon).", "HSE06 levels in VASP, 4 runs (100 atoms): 155 to 316 s each on 16 vCPUs (AMD EPYC, Intel Xeon).", "r²SCAN optical spectrum in VASP, 4 runs (100 atoms): 474 to 892 s each on 16 vCPUs (AMD EPYC, Intel Xeon)."]}